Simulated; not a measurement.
{"formula": "PmPdSb", "space_group": "F-43m", "property": "refractive index and optical absorption", "method": {"name": "r²SCAN+rVV10 by independent particles, moved to HSE06's gap, without excitons, local fields, phonons or spin–orbit coupling", "program": "our DFT code", "known_error": "We have no test with 4f electrons held in the core, and in our tests on 54 other crystals with direct gaps over 1.2 eV, it missed the refractive index measured below the gap by 3% on average."}, "notes": ["The 4f electrons of Pm are held in the core, so every transition from or to them is missing, and the real crystal can absorb light below these onsets.", "The onsets share the error of HSE06's gap. In our tests on nine compounds of Pd, Pt or Ir without moments, none an oxide, fluoride or chloride, HSE06 missed the measured gap by 0.3 eV on average, either way.", "Coordinates of k are in the reciprocal axes of the conventional cell.", "The remaining notes are on the crystal's structure and ground state.", "Pm is calculated as trivalent, with its 4f electrons held in the core, so their moment and levels are left out. Its PAW file is pslibrary's, regenerated with an added f projector that was set by agreement with VASP.", "Without spin–orbit coupling, a narrow gap in r²SCAN+rVV10 of a compound of Sb, Te, Hg or Tl can be too wide as well as too narrow.", "The ground state's values with spin–orbit coupling are our DFT code's without it, plus the changes that VASP finds in r²SCAN, since our DFT code can't add it with our PAW files that hold 4f electrons in the core."], "caution": "Some of these results are doubtful; see the notes after them.", "values": {"refractive_index_at_long_wavelengths": 3.92, "electronic_permittivity": 15.4, "refractive_index_at_589_nm": 4.34, "abbe_number": null, "onset_of_direct_absorption_at_1_per_μm_eV": 1.39, "onset_above_band_gap_eV": 0.93, "onset_of_direct_absorption_at_10_per_μm_eV": 1.47, "direct_absorption_at_589_nm_per_μm": 45, "efficiency_of_an_ideal_solar_cell_0.5_μm_thick_by_direct_absorption_percent": 5.9}, "structure": {"cell": {"a": 6.654}, "sites": [["Pm", "4a", 0, 0, 0], ["Pd", "4c", 0.25, 0.25, 0.25], ["Sb", "4b", 0.5, 0.5, 0.5]], "relaxed_in": "r²SCAN+rVV10", "starting_structure": "a calculated one from the Open Quantum Materials Database"}, "ground_state": {"method": "r²SCAN+rVV10", "program": "our DFT code", "energy_above_hull_meV_per_atom": 0, "magnetic_order_without_4f_moments": "none"}, "notes_on_the_results": {"notes": ["Every transition is moved up by 0.21 eV, which makes the least direct gap 1.39 eV, as in HSE06. The band gap in HSE06 is 0.46 eV, and without phonons nothing is absorbed between the two.", "The transition across r²SCAN+rVV10's least direct gap, at a point near k = (0.11, 0.03, 0), is allowed: its Kane energy 2|p|²/m is 2.25 eV, as a mean over polarisations. Another strong transition lies only 0.08 eV higher, and isn't counted.", "Up to 8 eV, the mean ε₂, smoothed by 0.1 eV, has peaks of 19 at 2.0 eV, 14 at 4.1 eV, 14 at 5.3 eV and 9.3 at 6.7 eV.", "Light of 589 nm lies above the direct gap, so the index there is the real part of a complex one, which we haven't tested and which can change fast with the wavelength. The index doesn't rise from 656 nm to 486, where it is 5.25 and 3.65, so it has no Abbe number.", "Sunlight (AM1.5G) offers 66.8 mA/cm² above the band gap of 0.46 eV, of which a film 500 nm thick on a mirror, with no reflection at its front, absorbs 33.3 by direct transitions. With only the radiative loss of a perfect absorber with that gap, a film's efficiency would be 5.9%. With so indirect a gap a real film also absorbs with a phonon's help, as silicon does, and could be far more efficient.", "Spin–orbit coupling, which is left out, narrows the least direct gap by an estimated 0.18 eV, and may move the onsets by as much. A solar cell's efficiency could be far from this one.", "The remaining notes are on the crystal's structure and ground state.", "Learned potentials relaxed some other structures of this formula and put them higher, and DFT didn't calculate them, so one may still be lower."]}, "run_times": {"this_property": ["Our DFT code, HSE06 single point with band energies (3 atoms, 6×6×6 k-mesh, bands at 1 k-point): 44 s on 16 vCPUs (Intel Xeon).", "Our DFT code, r²SCAN+rVV10 single point with independent-particle optics (3 atoms, 432 k-points, 47 bands, k·p interpolation between the k-points): 28 s on 4 vCPUs (Intel Xeon).", "Our DFT code, r²SCAN+rVV10 single point with independent-particle optics (3 atoms, 432 k-points, 1 k-point for the optics, 16 empty bands): 14 s on 4 vCPUs (Intel Xeon).", "Together these used 15 vCPU-minutes."]}}